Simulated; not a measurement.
{"formula": "RbGeIBr2", "space_group": "P2_1/m", "property": "band gap", "method": {"name": "HSE06, without phonons or spin–orbit coupling, but for the values that name the coupling", "program": "dft", "known_error": "In our tests on 31 oxides and halides of Zn, Cd, Ga, In, Ge, Sn or Sb, HSE06's gap was nearly always narrower than the measured one, by 0.55 eV on average."}, "notes": ["HSE06's band edges were sought on its k-mesh, at points where the ground state's bands lie at or near their edges, and where its own levels pointed to a narrower gap. So a place that symmetry doesn't fix is usually taken from those bands, and is only rough.", "The change that spin–orbit coupling makes to the gap is from HSE06 made self-consistent with it.", "If this is a halide perovskite, its gap with the coupling is far too narrow: in our tests by 0.5 eV with germanium, and in static cubic cells by 1.1 to 2.1 with tin and 1.5 with lead.", "Coordinates of k are in the reciprocal axes of the conventional cell."], "values": {"band_gap_eV": 3.35, "gap_type": "indirect", "valence_top_at": "near k = (0.49, 0.22, −0.45)", "conduction_bottom_at": "zone-boundary point k = (0.5, 0, 0)", "least_direct_gap_eV": 3.44, "least_direct_gap_at": "near k = (0.5, 0, −0.17)", "band_gap_with_spin_orbit_eV": 3.24, "least_direct_gap_with_spin_orbit_eV": 3.33}, "structure": {"cell": {"a": 6.312, "b": 7.364, "c": 7.956, "beta": 104.78}, "sites": [["Rb", "2e", 0.1943, 0.25, 0.3036], ["Ge", "2e", 0.417, 0.25, 0.8885], ["I", "2e", 0.8354, 0.25, 0.8572], ["Br", "4f", 0.3005, -0.0045, 0.6802]], "relaxed_in": "r²SCAN+rVV10", "starting_structure": "a calculated one, made by putting other elements into a structure from the Materials Project or the Crystallography Open Database and relaxing it with the learned potential PET-OMat"}, "ground_state": {"method": "r²SCAN+rVV10", "program": "dft", "energy_above_hull_meV_per_atom": 8, "band_gap_eV": 2.88, "band_gap_with_spin_orbit_eV": 2.75, "magnetic_order": "none"}, "run_times": {"this_property": ["HSE06 single point with band energies, 2 runs (10 atoms): 20 s (24 k-points, bands at 6 k-points) and 20 s (12 k-points, bands at 4 k-points) on 16 vCPUs (Intel Xeon).", "HSE06+SOC single point with band energies (10 atoms, 12 k-points, bands at 4 k-points): 2.1 min on 16 vCPUs (Intel Xeon).", "Together these used 44 vCPU-minutes."]}}